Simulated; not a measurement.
{"formula": "Zr2Br3Cl", "space_group": "Pmn2_1", "property": "spin–orbit splittings at the band edges", "method": {"name": "r²SCAN with spin–orbit coupling", "program": "dft", "known_error": "In our tests on 11 semiconductors with no atom heavier than tellurium, r²SCAN's split-off energies were typically 5% under the measured ones (in Carrier and Wei, arXiv:cond-mat/0403409), while its gaps are usually too narrow, and its spin splittings have had only one test against measurement (Sakano et al., arXiv:1205.3005)."}, "notes": ["The bands, and so the gap, were made self-consistent with spin–orbit coupling, with no atom moved.", "Coordinates of k are in the reciprocal axes of the conventional cell."], "caution": "The crystal's structure or ground state is in some doubt; see the notes after the results.", "values": {"r²SCAN_gap_without_the_coupling_eV": 0.63, "r²SCAN_gap_with_the_coupling_eV": 0.61, "valence_top_at": "near k = (0.17, 0, 0)", "conduction_bottom_at": "near k = (0.19, 0, 0)", "valence_spin_splitting_meV": 12, "conduction_spin_splitting_meV": 9}, "structure": {"cell": {"a": 3.441, "b": 6.351, "c": 13.803}, "sites": [["Zr", "2a", 0, 0.0097, 0], ["Zr", "2a", 0, 0.5941, 0.4936], ["Br", "2a", 0, 0.2178, 0.382], ["Br", "2a", 0, 0.2872, 0.8484], ["Br", "2a", 0, 0.8733, 0.6454], ["Cl", "2a", 0, 0.6316, 0.0985]], "relaxed_in": "r²SCAN+rVV10", "starting_structure": "a calculated one, made by putting other elements into a structure from the Materials Project or the Crystallography Open Database and relaxing it with the learned potential PET-OMat"}, "ground_state": {"method": "r²SCAN+rVV10", "program": "dft", "energy_above_hull_meV_per_atom": 23, "magnetic_order": "none"}, "notes_on_the_results": {"notes": ["Without the coupling, neither edge is a threefold level that lies clear of the other bands, so no split-off energy is given.", "Spins at the valence edge: the band's two branches lie 12 meV apart, with their spins along [0 1 0]. The edge is a valley away from the k-points at which time reversal makes them meet, so it has no linear coefficient.", "Spins at the conduction edge: the band's two branches lie 9.1 meV apart. The edge is a valley away from the k-points at which time reversal makes them meet, so it has no linear coefficient.", "The remaining notes are on the crystal's structure and ground state.", "At its size, the gap in r²SCAN+rVV10 is typically 20 to 40% too narrow, by our tests, and can be under half the real one."]}, "run_times": {"this_property": ["r²SCAN single point, 2 runs (12 atoms): 8 s (30 k-points) and 20 s (140 k-points) on 4 vCPUs (Intel Xeon).", "r²SCAN single point with band energies (12 atoms, 80 k-points, bands at 110 k-points): 16 s on 16 vCPUs (Intel Xeon).", "r²SCAN single point with band energies, 2 runs (12 atoms, 80 k-points): 22 s (bands at 10 k-points) and 24 s (bands at 19 k-points) on 4 vCPUs (Intel Xeon).", "r²SCAN+SOC single point with band energies (12 atoms, 48 k-points, with a search for the band edges over many further k-points): 60 s on 16 vCPUs (Intel Xeon).", "Together these used 25 vCPU-minutes."]}}